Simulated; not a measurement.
{"formula": "Pt2CuIn4", "space_group": "R-3m", "property": "plasma frequency and Fermi velocity", "method": {"name": "r²SCAN", "program": "The DFT code and BoltzTraP2 26.3.1", "known_error": "In our tests on 28 metals, its plasma frequencies missed the measured ones by 13% in the median and were mostly too high, most of all in the magnets Fe and FeSn, at 1.7 and 2.6 times the measured."}, "notes": ["BoltzTraP2 interpolated the bands from 438 irreducible k-points. The sums over the Fermi surface are at 300 K, without spin–orbit coupling. The plasma frequency is Drude's, unscreened. All electrons are taken to have one mean free path λ, which isn't calculated. Correlations that make electrons heavier are left out."], "structure": {"cell": {"a": 4.315, "c": 27.087}, "sites": [["Pt", "6c", 0, 0, 0.0945], ["Cu", "3a", 0, 0, 0], ["In", "6c", 0, 0, 0.1996], ["In", "6c", 0, 0, 0.3807]], "relaxed_in": "r²SCAN", "starting_structure": "a calculated one from the Alexandria database"}, "values": {"plasma_frequency_eV": 6.57, "rms_fermi_velocity_1e5_m_per_s": 9.32, "resistivity_times_mean_free_path_1e-16_ohm_m2": 11.0, "lowest_plasma_frequency_eV": 5.87, "highest_plasma_frequency_eV": 6.9, "resistivity_times_mean_free_path_along_best_axis_1e-16_ohm_m2": 10.3, "resistivity_times_mean_free_path_along_worst_axis_1e-16_ohm_m2": 13.0}, "ground_state": {"method": "r²SCAN", "program": "dft", "energy_above_hull_meV_per_atom": 108, "magnetic_order": "none"}, "notes_on_the_results": {"notes": ["The plasma frequency is 6.90 eV in the ab plane and 5.87 along c, with a root mean square of 6.57. On their own k-mesh, these sums have 0.40 states per eV and atom at the Fermi level.", "The resistivity times λ is 10.3 × 10⁻¹⁶ Ω m² in the ab plane and 13.0 along c, with a harmonic mean of 11.0."]}, "run_times": {"this_property": ["r²SCAN single point with band energies, 2 runs (7 atoms, 392 k-points): 21 s (bands at 66 k-points) and 29 s (bands at 144 k-points) on 4 vCPUs (Intel Xeon).", "r²SCAN single point with band energies, 3 runs (7 atoms, 392 k-points): from 10 s (bands at 320 k-points) to 19 s (bands at 438 k-points) on 16 vCPUs, summing to 42 s.", "BoltzTraP2, band interpolation and Boltzmann transport, 3 runs (7 atoms): from 9 s (5 bands, 66 irreducible k-points) to 15 s (6 bands, 438 irreducible k-points) on 4 vCPUs (AMD EPYC), summing to 34 s.", "Together these used 17 vCPU-minutes."]}}